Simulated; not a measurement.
{"formula": "LaY2As3", "space_group": "Immm", "property": "relaxed structure and formation energy", "method": {"name": "r²SCAN+rVV10", "program": "dft"}, "notes": ["A learned potential took the relaxation's first steps, and DFT finished it. No distortion of lower symmetry was looked for, except any that an order of spins or orbitals brings, so the crystal may be unstable against one.", "The hull is built from a list of measured and predicted phases of these elements, in the same method. Most of those were relaxed by a learned potential and then loosely by DFT, which in a few left the potential's cell as it was.", "In our tests the cohesive energies of 22 transition metals missed by 0.4 eV per atom on average, and a compound carries its elements' errors in proportion.", "The states at the Fermi level are averaged over about 0.1 eV.", "A label such as As1 counts that element's sites, in the structure's order."], "structure": {"cell": {"a": 4.189, "b": 5.95, "c": 12.579}, "sites": [["La", "2a", 0, 0, 0], ["Y", "4i", 0, 0, 0.3342], ["As", "2d", 0.5, 0, 0.5], ["As", "4j", 0.5, 0, 0.174]], "relaxed_in": "r²SCAN+rVV10", "before_relaxation": {"source": "a calculated one from the Alexandria database", "space_group": "Immm", "cell": {"a": 4.21, "b": 5.968, "c": 12.618}, "sites": [["La", "2a", 0, 0, 0], ["Y", "4i", 0, 0, 0.3342], ["As", "2d", 0.5, 0, 0.5], ["As", "4j", 0.5, 0, 0.1735]]}}, "values": {"formation_energy_eV_per_atom": -1.808, "energy_above_hull_meV_per_atom": 24, "cohesive_energy_eV_per_atom": 5.49, "band_gap_eV": 0.0, "states_at_fermi_level_per_eV_per_atom": 0.07, "unenhanced_sommerfeld_coefficient_mJ_per_K2_per_mol_of_atoms": 0.16, "density_g_per_cm3": 5.74, "volume_Å3_per_atom": 26.13, "magnetic_order": "none", "dimensions_of_bonding": 3, "is_polar": false, "nearest_neighbours_Å": {"Y–As": 2.91, "La–As": 2.98}, "neighbours": {"La": "6 As (2 at 2.98 and 4 at 3.03 Å) [LaAs₆ octahedron]", "Y": "6 As (2 at 2.91, 2 at 2.96 and 2 at 2.98 Å) [YAs₆ octahedron]", "As1": "4 Y at 2.96 Å and 2 La at 2.98 Å", "As2": "4 Y (2 at 2.91 and 2 at 2.98 Å) and 2 La at 3.03 Å"}, "lowest_mixture_of_other_formulas": [{"formula": "YAs", "space_group": "Fm-3m", "share_of_atoms": 0.667, "formation_energy_eV_per_atom": -1.831, "structure_is_from": "the Materials Project"}, {"formula": "LaAs", "space_group": "Fm-3m", "share_of_atoms": 0.333, "formation_energy_eV_per_atom": -1.834, "structure_is_from": "the Materials Project"}], "energy_above_that_mixture_meV_per_atom": 24}, "notes_on_the_results": {"notes": ["Through its 6 As, La shares edges with 2 La and 10 Y, and corners with 2 La (La–As–La 180°) and 4 Y. Through its 6 As, Y shares edges with 5 La and 7 Y, and corners with 2 La and 4 Y (Y–As–Y 176 to 180°).", "The formation energy is relative to double hcp La, hcp Y (ferromagnetic in r²SCAN+rVV10, unlike the real metal; the moments lower that metal by about 40 meV per Y atom) and grey As.", "Another structure of this formula, one from OQMD in space group P-3m1, lies 11 meV per atom below the crystal. That structure has a formation energy of −1.819 eV per atom and 26.1 Å³ per atom, and is listed with 6 atoms in its primitive cell. On its own mesh of k-points, that structure's gap is zero in r²SCAN+rVV10.", "No lower state came from starting with parallel spins.", "It has no gap, as the valence and conduction bands overlap, by at least 0.34 eV."], "on_the_method": {"known_error": "On compounds with a large volume per atom in our tests, it missed measured formation enthalpies by 0.06 eV per atom and volumes by 1.7% on average. Its competing phases and elements may have used any of our builds. Put on one zero, their energies agreed within 0.13 meV per atom in nine of ten, but about one magnetic run in fifty ended in another state."}}, "run_times": {"relaxation_and_ground_state": ["The learned potential PET-MAD, first guess at the structure, which DFT may not use (6 atoms): 13 s on 4 vCPUs (AMD EPYC).", "r²SCAN+rVV10 single point, 5 runs (6 atoms): from 8 s (192 k-points, light settings) to 18 s (540 k-points) on 4 vCPUs (AMD EPYC), summing to 62 s.", "r²SCAN+rVV10 relaxation (6 atoms, 243 k-points, 4 steps): 8 s on 16 vCPUs (AMD EPYC).", "r²SCAN+rVV10 single point with band energies, 2 runs (6 atoms, 320 k-points): 10 s (bands at 235 k-points) and 12 s (bands at 711 k-points) on 16 vCPUs (AMD EPYC).", "r²SCAN+rVV10 single point with band energies (6 atoms, 320 k-points, bands at 13 k-points): 11 s on 4 vCPUs (AMD EPYC).", "Together these used 14 vCPU-minutes."]}}